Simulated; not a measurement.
{"formula": "Tl3BiSc2S6", "space_group": "C2/m", "property": "effective masses", "method": {"name": "r²SCAN without spin–orbit coupling or phonons, as the bare bands' conductivity masses, averaged over each edge's carriers at 300 K", "program": "The DFT code and BoltzTraP2 26.3.1", "known_error": "Without spin–orbit coupling, masses in compounds of Tl, Pb, Bi, Po or At can be far off, and in our tests on two lead chalcogenides were about four times the measured ones or more."}, "notes": ["A carrier's mass is the harmonic mean over directions.", "The distance to the next band is the least at one k-point, among the states within 0.1 eV of the edge.", "Spin–orbit coupling on its heavy atoms can change the masses markedly.", "Coordinates of k are in the reciprocal axes of the conventional cell.", "The remaining notes are on the crystal's structure and ground state.", "Without spin–orbit coupling, the gap in r²SCAN of a compound of Pb, Bi or Po can be far wider than the real one, as it is in PbTe and Bi₂Te₃.", "With spin–orbit coupling a gap in r²SCAN is usually too narrow, so it needn't be nearer the real one than the gap without."], "structure": {"cell": {"a": 6.778, "b": 11.721, "c": 7.775, "beta": 106.82}, "sites": [["Tl", "2a", 0, 0, 0], ["Tl", "4g", 0, 0.3376, 0], ["Bi", "2d", 0, 0.5, 0.5], ["Sc", "4h", 0, 0.1667, 0.5], ["S", "4i", 0.2092, 0, 0.6915], ["S", "8j", 0.2423, 0.3226, 0.6954]], "relaxed_in": "r²SCAN", "starting_structure": "a calculated one from the Alexandria database"}, "values": {"electron_mass_mₑ": 0.33, "electron_masses_by_direction_mₑ": {"along b": 0.27, "at 11° from [101]": 0.33, "at 3° from [10−1]": 0.41}, "electron_density_of_states_mass_mₑ": 0.6, "effective_density_of_conduction_states_at_300_K_per_cm3": 1.2e+19, "conduction_bottom_at": "zone-boundary point k = (0.5, 0.5, −0.5)", "distance_to_the_next_conduction_band_eV": 0.91, "hole_mass_mₑ": 0.41, "hole_masses_by_direction_mₑ": {"normal to the ab plane": 0.22, "along b": 0.68, "along a": 0.7}, "hole_density_of_states_mass_mₑ": 0.46, "effective_density_of_valence_states_at_300_K_per_cm3": 7.8e+18, "valence_top_at": "zone-boundary point k = (0, 0, 0.5)", "distance_to_the_next_valence_band_eV": 0.88}, "ground_state": {"method": "r²SCAN", "program": "dft", "energy_above_hull_meV_per_atom": 6, "magnetic_order": "none"}, "run_times": {"this_property": ["r²SCAN single point with band energies (12 atoms, 32 k-points, bands at 55 k-points): 38 s on 4 vCPUs (Intel Xeon).", "r²SCAN single point with band energies, 5 runs (12 atoms, 32 k-points): from 12 s to 31 s (both of those: bands at 320 k-points) on 16 vCPUs, summing to 1.9 min.", "BoltzTraP2, band interpolation and Boltzmann transport (12 atoms, 2 bands, 655 irreducible k-points): 24 s on 4 vCPUs (AMD EPYC).", "Together these used 34 vCPU-minutes."]}}